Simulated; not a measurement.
{"material": "amorphous B₆₉Ca₁₇Al₁₄ oxide", "family": "silicate glasses and oxynitrides", "design": {"base": "B", "second": "Ca", "second_percent": 17, "third": "Al", "third_percent": 14, "fourth": null, "fourth_percent": 0, "nitrogen": 0}, "nominal_atomic_percent": {"Al": 5.8, "B": 28.57, "Ca": 7.04, "O": 58.59}, "method": "One cell of this glass, which learned potentials quenched from the melt and DFT then relaxed. One cell's values scatter about the glass's. Springs kept the hot anions from pairing. So fast a quench leaves more disorder than a real glass has, and the composition may really crystallise or unmix. VASP then calculated the cells in r²SCAN+rVV10 at one k-point, without spin. A cell counts as relaxed if no force is over 0.15 eV/Å. A learned potential proposes how the ions follow a strain or a field, and directions in which it slides are pinned. That can leave one cell's modulus a fifth too high. The moduli are Voigt's averages, an upper bound. Neighbours are counted within 1.32 times the cation's usual distance to its three nearest anions, and their means are over the cations. The mean bond length averages each kind of bond's median. The formation energy is from the elements' crystals and molecules, whose runs had their own cutoff and k-meshes, with no correction. The electrons' responses are plain r²SCAN's. The spectrum is of independent electrons on a finer mesh, with the empty bands raised by HSE06's shift. Tauc's line is fitted where α is 30,000 to 200,000 per cm, and no gap is given where it ends well below the cells' lowest transitions. The index is at 633 nm, from ε∞ in a finite field, with that spectrum's dispersion.", "check_against_measurements": {"summary": "Against measurements on dense films and bulk glasses of oxides and oxynitrides, this method's mean error, and its root-mean-square error in a change, were: density 1% low and 5% (45 cases); Young's modulus 18% low and 21% (29 cases); index 1% high and 3% (34 cases); dielectric constant κ 3% low and 37% (76 cases); Tauc gap 13% low and 23% (31 cases, and 1 with no value). Over amorphous materials of all sorts, they were 1% high and 2% for 50 bond lengths, and 1% high and 13% for 53 coordination numbers. No formation energy or thermal conductivity was compared.", "properties": {"density": {"bar": "met", "least_change_taken_as_resolved": "12%"}, "Young's modulus": {"bar": "missed, with an error in a change of 21% (23% among films), against a bar of 11% and 64% for predicting no change", "least_change_taken_as_resolved": "26%"}, "refractive index": {"bar": "missed, with an error in a change of 4.1% among films, against a bar of 3.5% and 19% for predicting no change", "least_change_taken_as_resolved": "7%"}, "dielectric constant κ": {"bar": "missed, with an error in a change of 37% (45% among films), against a bar of 15% and 90% for predicting no change", "least_change_taken_as_resolved": "57%"}, "Tauc gap": {"bar": "missed, with an error in a change of 23%, against a bar of 9% and 39% for predicting no change", "least_change_taken_as_resolved": "26%"}, "mean bond length": {"bar": "missed, with an error in a change of 2.7% among films, against a bar of 2% and 22% for predicting no change", "least_change_taken_as_resolved": "4%"}, "mean coordination number": {"bar": "missed, with an error in a change of 13% (15% among films), against a bar of 10% and 69% for predicting no change", "least_change_taken_as_resolved": "17%"}}}, "atoms_in_the_cell": {"Al": 5, "B": 29, "Ca": 7, "O": 58}, "density_g_per_cm3": 2.364, "youngs_modulus_gpa": 56.017, "mean_coordination": 3.854, "mean_bond_length_angstrom": 1.754, "formation_energy_ev_per_atom": -2.768, "bulk_modulus_gpa": 37.955, "shear_modulus_gpa": 22.335, "failures": [], "structure_from_the_learned_potential": {"cubic_cell_side_angstrom": 10.726, "positions_angstrom": {"Al": [[4.792, 0.149, 6.221], [6.619, 2.984, 10.148], [8.287, 9.142, 1.609], [2.786, 1.848, 2.135], [10.1, 4.208, 9.795]], "B": [[1.343, 7.601, 10.474], [8.898, 9.014, 9.468], [6.478, 0.356, 4.391], [6.024, 0.419, 0.149], [1.828, 7.913, 4.306], [4.014, 6.288, 8.093], [8.186, 1.231, 2.714], [9.772, 2.502, 7.659], [6.51, 5.638, 7.633], [5.07, 0.083, 2.319], [7.803, 7.071, 5.5], [1.182, 10.056, 10.432], [0.732, 2.135, 5.829], [3.851, 2.713, 10.438], [10.466, 7.261, 1.805], [3.095, 1.858, 4.951], [0.135, 9.948, 8.238], [8.742, 3.396, 1.214], [1.872, 5.572, 9.162], [8.458, 6.536, 8.833], [2.854, 10.067, 4.61], [0.624, 2.685, 3.568], [4.348, 0.753, 9.041], [4.621, 6.92, 10.568], [4.26, 5.798, 1.947], [7.61, 3.596, 7.433], [6.061, 7.403, 1.749], [0.168, 9.087, 5.752], [3.751, 4.073, 3.807]], "Ca": [[0.087, 5.832, 4.687], [1.257, 4.781, 1.561], [3.919, 3.56, 7.07], [0.235, 10.458, 2.979], [9.348, 0.92, 10.593], [2.878, 8.819, 8.036], [4.437, 6.849, 5.001]], "O": [[10.332, 6.23, 2.603], [5.171, 5.446, 7.693], [4.337, 7.143, 9.274], [9.998, 3.763, 0.785], [3.656, 4.739, 2.555], [5.01, 3.341, 10.667], [10.221, 9.868, 4.987], [6.572, 7.306, 5.448], [2.068, 2.491, 5.817], [1.054, 4.674, 9.739], [5.703, 7.528, 0.421], [5.404, 10.597, 3.636], [3.545, 7.043, 7.032], [5.262, 6.537, 2.544], [2.825, 2.7, 0.595], [0.887, 7.932, 5.331], [9.907, 8.499, 1.898], [1.058, 1.906, 2.51], [7.102, 8.052, 2.253], [7.384, 1.211, 3.797], [2.995, 5.206, 8.501], [1.881, 8.858, 10.627], [9.092, 7.747, 9.059], [1.174, 10.383, 9.04], [0.777, 3.996, 3.61], [0.047, 1.993, 4.658], [8.739, 2.978, 6.924], [3.818, 6.107, 0.669], [6.448, 0.094, 5.706], [7.003, 1.274, 10.486], [4.925, 0.152, 10.126], [0.618, 6.968, 0.692], [9.579, 10.042, 8.758], [4.101, 4.588, 4.958], [9.025, 6.803, 5.599], [6.089, 10.573, 1.404], [7.243, 4.768, 6.837], [3.863, 0.508, 1.934], [7.157, 6.579, 8.388], [0.535, 9.336, 7.111], [2.559, 0.642, 4.357], [8.659, 2.427, 2.203], [0.565, 0.023, 0.617], [8.715, 0.087, 2.151], [3.761, 2.0, 9.167], [3.645, 9.629, 5.627], [7.688, 3.821, 0.495], [8.274, 9.435, 10.581], [9.115, 5.395, 9.048], [4.306, 0.026, 7.904], [2.195, 9.175, 3.777], [6.852, 3.103, 8.439], [3.38, 2.717, 3.66], [4.261, 1.731, 5.717], [9.797, 2.63, 9.035], [1.648, 6.962, 9.297], [2.321, 6.773, 3.896], [0.163, 1.981, 7.064]]}}, "structure_relaxed_by_dft": {"cubic_cell_side_angstrom": 10.519, "positions_angstrom": {"Al": [[4.676, 10.429, 5.963], [6.593, 3.156, 9.89], [7.91, 9.309, 1.594], [2.451, 1.514, 1.786], [9.986, 4.259, 9.643]], "B": [[1.334, 7.378, 10.509], [8.753, 9.015, 9.372], [6.384, 0.359, 4.327], [6.265, 0.563, 0.061], [1.529, 7.415, 4.205], [3.98, 6.001, 7.843], [7.989, 1.517, 2.763], [9.772, 2.445, 7.536], [6.462, 5.542, 7.354], [5.069, 0.09, 2.179], [7.258, 7.597, 5.585], [1.594, 9.792, 0.02], [0.656, 1.837, 5.674], [3.793, 2.609, 10.063], [10.002, 7.282, 1.822], [2.967, 1.631, 4.625], [0.39, 9.613, 8.333], [8.407, 3.633, 1.25], [1.995, 5.415, 9.171], [8.339, 6.525, 8.624], [2.629, 9.624, 4.392], [0.303, 2.674, 3.55], [4.459, 0.659, 8.717], [4.658, 6.776, 10.242], [4.263, 5.566, 1.768], [7.738, 3.713, 7.176], [5.985, 7.289, 1.707], [0.209, 8.683, 5.876], [3.707, 3.775, 3.548]], "Ca": [[9.605, 5.657, 4.806], [1.083, 4.851, 1.966], [3.784, 3.33, 6.778], [0.137, 10.271, 3.168], [9.655, 1.202, 0.143], [2.955, 8.466, 7.796], [4.205, 6.529, 4.757]], "O": [[9.77, 6.337, 2.714], [5.151, 5.212, 7.372], [4.415, 6.964, 8.928], [9.703, 3.77, 0.797], [3.622, 4.512, 2.341], [4.924, 3.303, 10.253], [10.237, 9.662, 5.204], [6.005, 7.605, 5.516], [1.964, 2.238, 5.556], [1.15, 4.583, 9.787], [5.675, 7.44, 0.362], [5.373, 10.355, 3.502], [3.371, 6.649, 6.778], [5.223, 6.322, 2.432], [2.764, 2.523, 0.388], [0.683, 7.439, 5.326], [9.581, 8.585, 1.801], [0.809, 2.109, 2.397], [6.928, 8.019, 2.292], [7.208, 1.339, 3.848], [3.033, 4.971, 8.416], [1.932, 8.535, 0.441], [8.874, 7.755, 8.919], [1.499, 9.924, 9.123], [0.202, 3.969, 3.806], [10.399, 1.743, 4.547], [8.914, 3.148, 6.722], [3.857, 5.927, 0.504], [6.374, 10.485, 5.608], [7.182, 1.54, 10.367], [5.27, 0.242, 9.728], [0.345, 6.816, 0.73], [9.692, 9.963, 8.875], [4.118, 4.263, 4.701], [8.498, 7.425, 5.685], [6.209, 10.456, 1.335], [7.313, 4.829, 6.476], [3.885, 0.43, 1.709], [7.031, 6.463, 8.191], [0.646, 8.848, 7.246], [2.384, 0.402, 4.015], [8.207, 2.797, 2.337], [1.286, 0.257, 0.869], [8.622, 0.423, 2.168], [3.76, 1.847, 8.796], [3.462, 9.241, 5.396], [7.41, 4.178, 0.524], [7.982, 9.481, 10.357], [9.107, 5.423, 8.745], [4.304, 10.334, 7.667], [1.889, 8.697, 3.688], [7.007, 3.263, 8.212], [3.188, 2.482, 3.386], [4.126, 1.469, 5.408], [9.791, 2.652, 8.888], [1.796, 6.821, 9.338], [2.044, 6.332, 3.669], [0.198, 1.646, 6.962]]}}, "run_times": ["melt and quench on the learned potential PET-MAD-S 1.6 (with VASP's single points, to correct its pressure), 6 runs (99 atoms): 6,336 to 8,714 s each on 4 vCPUs (AMD EPYC).", "r²SCAN+rVV10 relaxation in VASP, 6 runs (99 atoms): 260 to 1,343 s each on 16 vCPUs (AMD EPYC, Intel Xeon).", "r²SCAN response to a field in VASP, 4 runs (99 atoms): 798 to 1,464 s each on 16 vCPUs (AMD EPYC, Intel Xeon).", "r²SCAN+rVV10 force constants in VASP, 4 runs (99 atoms): 503 to 1,087 s each on 16 vCPUs (AMD EPYC, Intel Xeon).", "r²SCAN+rVV10 elastic constants in VASP, 6 runs (99 atoms): 670 to 1,272 s each on 16 vCPUs (AMD EPYC, Intel Xeon).", "HSE06 levels in VASP, 4 runs (99 atoms): 97 to 165 s each on 16 vCPUs (AMD EPYC).", "r²SCAN optical spectrum in VASP, 4 runs (99 atoms): 512 to 761 s each on 16 vCPUs (AMD EPYC)."]}